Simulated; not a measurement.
{"material": "amorphous Sb₃₃Si₃₂Te₃₅", "family": "selector and phase-change alloys", "design": {"base": "Sb", "second": "Te", "second_percent": 35, "third": "Si", "third_percent": 32, "fourth": null, "fourth_percent": 0}, "nominal_atomic_percent": {"Sb": 33.0, "Si": 32.0, "Te": 35.0}, "method": "A learned potential (a NEP) cooled 6 melts of about 100 atoms (starting temperature 1200 K) at 0.7 K/ps, under 0.3 GPa, and another, PET-MAD, annealed them. r²SCAN+rVV10 then relaxed each glass's atoms and volume at 0 K. The melts were cooled under a load, which was chosen to bring six trial glasses near their measured densities. So fast a quench leaves more disorder than a real glass has, and the composition may really crystallise or unmix. The cells were relaxed in r²SCAN+rVV10 at one k-point, without spin, first by VASP and then more tightly by our DFT code, which moved a cell's atoms by up to 0.08 Å. The density, the neighbours, the spectrum and HSE06's levels are our DFT code's, of the cells as it left them. The moduli, the formation energy and any dielectric constant are VASP's, of the cells as VASP had left them. A cell counts as relaxed if no force is over 0.15 eV/Å. A learned potential proposes how the ions follow a strain or a field, and directions in which it slides are pinned. That can leave one cell's modulus a fifth too high. The moduli are Voigt's averages, an upper bound. Neighbours are counted within 0.4 Å of the sum of their covalent radii but not across four-membered rings, and their means are over the atoms. The mean bond length averages each kind of bond's median. The formation energy is from the elements' crystals and molecules, whose runs had their own cutoff and k-meshes, with no correction. The electrons' responses are plain r²SCAN's. The spectrum is our DFT code's, of independent electrons on a 2×2×2 mesh, with the empty bands raised by HSE06's shift. Tauc's line is fitted where α is 100,000 to 400,000 per cm. The index is at 1550 nm, from that spectrum alone. The index leaves out the defects' absorption, below the Tauc gap or under 0.25 eV in r²SCAN. A nearly gapless cell's index can be a fifth from the others'. In plain r²SCAN the mean gap of the cells is 0.41 eV at Γ, but 0.19 eV on the spectrum's mesh, so a gap at Γ can overstate a cell's band gap.", "check_against_measurements": {"summary": "Against measurements on chalcogenide films and glasses, this method's mean error, and its root-mean-square error in a change, were: density 3% low and 4% (32 cases, and 1 with no value); Young's modulus 14% low and 20% (32 cases); index 7% high and 11% (18 cases); dielectric constant κ 4% high and 24% (8 cases, and 2 with no value); Tauc gap 22% low and 29% (27 cases). Over amorphous materials of all sorts, they were 1% high and 2% for 50 bond lengths, and 1% high and 13% for 53 coordination numbers. Between like materials the Tauc gap did no better than predicting no change. There were too few cases to judge dielectric constant κ. No formation energy or thermal conductivity was compared. The check didn't have our DFT code's relaxation, spectra and levels, so the errors with those are untested.", "properties": {"density": {"bar": "met", "least_change_taken_as_resolved": "10%"}, "Young's modulus": {"bar": "missed, with an error in a change of 20%, against a bar of 13% and 44% for predicting no change", "least_change_taken_as_resolved": "22%"}, "refractive index": {"bar": "missed, with an error in a change of 11%, against a bar of 3.5% and 22% for predicting no change", "least_change_taken_as_resolved": "13%"}, "mean bond length": {"bar": "missed, with an error in a change of 2.7% among films, against a bar of 2% and 22% for predicting no change", "least_change_taken_as_resolved": "4%"}, "mean coordination number": {"bar": "missed, with an error in a change of 13% (15% among films), against a bar of 10% and 69% for predicting no change", "least_change_taken_as_resolved": "17%"}}, "failed": {"Tauc gap, between like materials": "an error in a change of 29%, against a bar of 9% and 24% for predicting no change"}}, "density_g_per_cm3": {"mean": 4.976, "standard_error": 0.029, "cells": 6}, "youngs_modulus_gpa": null, "refractive_index": {"mean": 4.472, "standard_error": 0.092, "cells": 6}, "tauc_gap_ev": {"mean": 0.505, "standard_error": 0.033, "cells": 6}, "mean_coordination": {"mean": 3.037, "standard_error": 0.014, "cells": 6}, "mean_bond_length_angstrom": {"mean": 2.645, "standard_error": 0.002, "cells": 6}, "formation_energy_ev_per_atom": {"mean": 0.09, "standard_error": 0.003, "cells": 6}, "reuss_lower_bound_on_youngs_modulus_gpa": null, "neighbours": {"Sb": {"Sb": {"number": 1.212, "median_distance_angstrom": 2.912}, "Si": {"number": 0.854, "median_distance_angstrom": 2.616}, "Te": {"number": 1.03, "median_distance_angstrom": 2.889}}, "Si": {"Sb": {"number": 0.88, "median_distance_angstrom": 2.616}, "Si": {"number": 1.906, "median_distance_angstrom": 2.352}, "Te": {"number": 1.214, "median_distance_angstrom": 2.543}}, "Te": {"Sb": {"number": 0.971, "median_distance_angstrom": 2.889}, "Si": {"number": 1.11, "median_distance_angstrom": 2.543}}}, "spectrum": {"note": "Near and below the gap it includes the defect states that so fast a quench leaves. There one cell's transition can dominate, and so coarse a mesh can exaggerate it. Points that those lowest transitions dominate are left out.", "photon_energy_ev": [1.0, 1.5, 2.0, 2.5, 3.0, 3.5], "epsilon_2": [7.882, 10.965, 13.751, 15.761, 16.166, 15.848]}, "each_cells_hse06_gap_between_levels_at_gamma_ev": [0.639, 0.436, 0.511, 0.607, 0.576, 0.652], "hse06_shift_of_the_spectrum_ev": 0.247, "each_cells_refractive_index": [4.154, 4.644, 4.386, 4.289, 4.719, 4.637], "notes_on_the_results": {"why_null": "Values of youngs_modulus_gpa and reuss_lower_bound_on_youngs_modulus_gpa that aren't known to be sound are left out.", "remarks": ["Cell 1 gave no response to a field. As VASP had left it, its gap in r²SCAN is under 0.25 eV, which is too narrow for a finite field.", "Cell 2 gave no response to a field. As VASP had left it, its gap in r²SCAN is under 0.25 eV, which is too narrow for a finite field.", "Cell 3 gave no response to a field. As VASP had left it, its gap in r²SCAN is under 0.25 eV on the spectrum's finer mesh, which is too narrow for a finite field, and its response is left out.", "Cell 4 gave no response to a field. As VASP had left it, its ε∞ was very uneven or far too large, as a level in the gap can make it, and is left out.", "HSE06's highest filled and lowest empty levels at Γ may be a defect's.", "HSE06's shift is how much further apart it puts the six levels on each side of the gap, on average, than r²SCAN does.", "Tauc's line is fitted to the cells' mean r²SCAN spectrum of independent electrons, raised by HSE06's shift, where α is 100,000 to 400,000 cm⁻¹.", "The cells that have a spectrum have a mean density of 4.976 g/cm³.", "These cells' mean spectrum absorbs at the index's wavelength (α is about 60,000 cm⁻¹), so that figure is the real part."]}, "run_times": ["melt and quench on a learned NEP in LAMMPS, and an anneal on PET-MAD-S 1.6, 6 runs (97 to 103 atoms): 1,516 to 1,677 s each on 4 vCPUs (AMD EPYC).", "r²SCAN+rVV10 relaxation in our DFT code, 6 runs (97 to 103 atoms): 38 to 103 s each on 8 vCPUs (AMD EPYC, Intel Xeon).", "r²SCAN optical spectrum and HSE06 levels in our DFT code, 6 runs (97 to 103 atoms): 90 to 120 s each on 16 vCPUs (AMD EPYC)."]}